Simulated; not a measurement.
{"formula": "Ce5V2O12", "space_group": "P1", "property": "relaxed structure and formation energy", "method": {"name": "r²SCAN+U (U = 1 eV on Ce and 1 eV on V)", "program": "dft", "known_error": "On oxides and halides of Ce and uranium in our tests, it missed measured formation enthalpies by 0.04 eV per atom on average. Its competing phases and elements may have used any of our builds. Put on one zero, their energies agreed within 0.13 meV per atom in nine of ten, but about one magnetic run in fifty ended in another state."}, "notes": ["A learned potential took the relaxation's first steps, and DFT finished it. No distortion of lower symmetry was looked for, except any that an order of spins or orbitals brings, so the crystal may be unstable against one.", "The hull is built from a list of measured and predicted phases of these elements, in the same method. Most of those were relaxed by a learned potential and then loosely by DFT, which in a few left the potential's cell as it was.", "The energies of the metals with a U, and of O₂, F₂ and Cl₂, each have a shift that is fitted to measured formation enthalpies.", "A label such as Ce1 counts that element's sites, in the structure's order.", "The formation energy is relative to Ce's fitted energy, V's fitted energy and O₂'s fitted energy.", "r²SCAN+U can choose the wrong magnetic order, or give one to a crystal that really has none.", "With a U, an order of the d orbitals can distort a crystal far more than it really does."], "caution": "Some of these results are doubtful; see the notes after them.", "structure": {"cell": {"a": 5.883, "b": 6.952, "c": 7.516, "alpha": 105.51, "beta": 90.15, "gamma": 114.94}, "sites": [["Ce", "1a", 0, 0, 0], ["Ce", "1a", 0.0051, 0.0054, 0.4926], ["Ce", "1a", 0.3119, 0.6243, 0.1555], ["Ce", "1a", 0.6215, 0.2427, 0.8095], ["Ce", "1a", 0.6264, 0.2487, 0.3023], ["V", "1a", 0.0841, 0.6241, 0.6587], ["V", "1a", 0.5461, 0.6242, 0.6435], ["O", "1a", 0.2151, 0.9511, 0.7321], ["O", "1a", 0.219, 0.9389, 0.2291], ["O", "1a", 0.2916, 0.6225, 0.8327], ["O", "1a", 0.3144, 0.626, 0.469], ["O", "1a", 0.407, 0.3108, 0.0731], ["O", "1a", 0.4098, 0.2971, 0.5695], ["O", "1a", 0.7175, 0.9345, 0.2262], ["O", "1a", 0.7349, 0.9515, 0.7367], ["O", "1a", 0.8063, 0.6223, 0.8249], ["O", "1a", 0.8235, 0.6261, 0.4748], ["O", "1a", 0.8905, 0.2972, 0.5648], ["O", "1a", 0.9071, 0.3127, 0.0759]], "relaxed_in": "r²SCAN+U (U = 1 eV on Ce and 1 eV on V)", "before_relaxation": {"source": "a calculated one from the Alexandria database", "space_group": "C2/m", "cell": {"a": 12.668, "b": 5.932, "c": 7.429, "beta": 106.74}, "sites": [["Ce", "2a", 0, 0, 0], ["Ce", "4i", 0.3098, 0, 0.6576], ["Ce", "4i", 0.3112, 0, 0.1506], ["V", "4h", 0, 0.2377, 0.5], ["O", "4i", 0.0017, 0, 0.3084], ["O", "4i", 0.4985, 0, 0.6854], ["O", "8j", 0.1552, 0.2492, 0.0738], ["O", "8j", 0.1688, 0.2631, 0.5899]]}}, "values": {"formation_energy_eV_per_atom": -3.475, "energy_above_hull_meV_per_atom": 19, "band_gap_eV": 0.0, "states_at_fermi_level_per_eV_per_atom": 0.8, "unenhanced_sommerfeld_coefficient_mJ_per_K2_per_mol_of_atoms": 1.87, "density_g_per_cm3": 6.2, "volume_Å3_per_atom": 14.01, "magnetic_order": "ferromagnetic", "kind_of_order_is_decided_in_this_method": false, "net_moment_μB_per_formula_unit": 6.0, "dimensions_of_bonding": 3, "is_polar": true, "nearest_neighbours_Å": {"V–O": 1.79, "Ce–O": 2.32}, "neighbours": {"Ce1, Ce2, Ce4 and Ce5": "7 O at 2.32 to 2.43 Å", "Ce3": "6 O at 2.35 to 2.43 Å [CeO₆ octahedron, angles 76 to 104°]", "V1": "6 O at 1.79 to 2.07 Å [VO₆ octahedron, uneven bonds, angles 80 to 95°]", "V2": "6 O at 1.90 to 2.07 Å [VO₆ octahedron, angles 80 to 98°]", "O1, O6, O8 and O11": "1 V at 1.98 Å and 3 Ce at 2.32 to 2.43 Å", "O2, O5, O7 and O12": "4 Ce at 2.37 to 2.42 Å", "O3": "2 V at 1.79 and 2.07 Å (89° apart) and 1 Ce at 2.43 Å", "O4": "2 V at 1.90 and 1.97 Å (89° apart) and 1 Ce at 2.35 Å", "O9 and O10": "2 V at 2.05 to 2.07 Å (100 to 101° apart) and 2 Ce at 2.35 to 2.36 Å"}, "shortest_distances_of_other_pairs_Å": {"V–V": 2.72, "Ce–V": 3.33, "Ce–Ce": 3.69}, "lowest_mixture_of_other_formulas": [{"formula": "CeVO3", "space_group": "P2_1/c", "share_of_atoms": 0.526, "formation_energy_eV_per_atom": -3.247, "structure_is_from": "the Materials Project"}, {"formula": "CeO2", "space_group": "Fm-3m", "share_of_atoms": 0.474, "formation_energy_eV_per_atom": -3.768, "structure_is_from": "the Materials Project"}], "energy_above_that_mixture_meV_per_atom": 19}, "notes_on_the_results": {"notes": ["One structure of this formula that might lie lower, Ce₅V₂O₁₂ (from Alexandria, space group C2/m, with 19 atoms in its primitive cell), went uncalculated, so the energy above the hull may be too low.", "The states at the Fermi level are averaged over about 0.1 eV. Its bands overlap so little that this average may be what gives it most of them, so they and the Sommerfeld coefficient are only rough.", "The crystal's relaxation began in space group C2/m with 19 atoms in the primitive cell, and didn't keep that symmetry.", "Through their 7 O, Ce1 and Ce5 each share edges with 7 Ce and 2 V, and corners with 3 Ce. Through their 7 O, Ce2 and Ce4 each share edges with 6 Ce and 2 V, and corners with 3 Ce and 2 V. Through its 6 O, Ce3 shares edges with 2 Ce, and corners with 8 Ce (Ce–O–Ce 120 to 122°) and 4 V. Through its 6 O, each V shares edges with 4 Ce and 2 V, and corners with 4 Ce.", "No other structure of this formula was found to lie lower.", "The magnetic order is undecided, since the lowest states are too close to rank with confidence.", "Occupations of the f and d shells' natural orbitals, out of 1 for each spin, with U = 1 eV on Ce and 1 eV on V: Ce3, majority 0.81, 0.05 × 2, 0.04, 0.02, 0.01 × 2 and minority 0.04, 0.03 × 2, 0.02, 0.01 × 2, 0.00; Ce2, majority 0.57, 0.08, 0.04, 0.03 × 2, 0.02 × 2 and minority 0.05, 0.03 × 2, 0.02 × 4; Ce4, majority 0.58, 0.07, 0.04, 0.03 × 2, 0.02 × 2 and minority 0.05, 0.03, 0.02 × 5; Ce1, majority 0.58, 0.08, 0.04 × 2, 0.02 × 3 and minority 0.06, 0.04, 0.03, 0.02 × 3, 0.01. Other sites are left out.", "The electrons with a U may settle in several states, and this is the lowest that a search found in this cell. The orbitals with a U have less symmetry than the starting structure, and the atoms were free to follow. The moment on Ce is the spin alone, without the orbital moment, which opposes the spin and is usually larger.", "Any gap is under 0.05 eV, as the valence and conduction bands touch or nearly do. They are at most 0.01 eV apart.", "The crystal comes out as a metal with its U, which suits insulators: a U favours moments, and an order of charges or orbitals that would open a gap can be missed."]}, "run_times": {"relaxation_and_ground_state": ["The learned potential PET-OMat, first guess at the structure, which DFT may not use (19 atoms): 12 s on 4 vCPUs (AMD EPYC).", "r²SCAN+U single point, 4 runs (19 atoms, spin-polarised): from 3.0 min to 11 min (both of those: 36 k-points) on 4 vCPUs, summing to 25 min.", "r²SCAN+U single point, 55 runs: from 80 s (19 atoms, 80 k-points, light settings) to 98 min (38 atoms, 48 k-points, spin-polarised, light settings) on 16 vCPUs, summing to 13 h.", "r²SCAN+U single point (38 atoms, 210 k-points, spin-polarised): 4.2 h on 32 vCPUs (Intel Xeon).", "r²SCAN+U search for the lowest filling of the orbitals, 3 runs (19 atoms, spin-polarised, light settings): from 3.6 min (12 k-points) to 12 min (15 k-points) on 4 vCPUs, summing to 20 min.", "r²SCAN+U relaxation, with its SCF unconverged, 5 runs (spin-polarised): from 6.8 min (19 atoms, 180 k-points) to 43 min (19 atoms, 162 k-points, 4 steps) on 16 vCPUs, summing to 1.8 h.", "r²SCAN+U relaxation, with its SCF unconverged, 3 runs (38 atoms, 210 k-points, spin-polarised): 50 to 81 min each on 32 vCPUs (Intel Xeon), summing to 3.1 h.", "r²SCAN+U relaxation, 5 runs (spin-polarised): from 30 min (19 atoms, 180 k-points, 6 steps) to 2.7 h (38 atoms, 210 k-points, 6 steps) on 32 vCPUs, summing to 6.6 h.", "r²SCAN+U relaxation, 7 runs (19 atoms, spin-polarised): from 19 min (378 k-points, 2 steps) to 71 min (420 k-points, 6 steps) on 16 vCPUs, summing to 4.9 h.", "r²SCAN+U single point, with its SCF unconverged, 11 runs (spin-polarised): from 2.1 min (19 atoms, 80 k-points, light settings) to 47 min (38 atoms, 48 k-points, light settings) on 16 vCPUs, summing to 2.2 h.", "r²SCAN+U single point, with its SCF unconverged (38 atoms, 210 k-points, spin-polarised): 42 min on 32 vCPUs (Intel Xeon).", "r²SCAN+U relaxation, unfinished (38 atoms, 80 k-points, spin-polarised): 5.0 h on 32 vCPUs (Intel Xeon).", "r²SCAN+U relaxation, out of memory, 2 runs (38 atoms, 210 k-points, spin-polarised): 13 to 14 s each on 32 vCPUs (Intel Xeon).", "r²SCAN+U single point with band energies, 2 runs (19 atoms, 420 k-points, spin-polarised): 25 min (bands at 38 k-points) and 28 min (bands at 436 k-points) on 16 vCPUs (Intel Xeon).", "Together these used 989 vCPU-hours."]}}